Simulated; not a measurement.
{"molecule": "MoCl3(OiPr)", "what": "The cross section and rate for the ionisation of trichloro(isopropoxo)molybdenum by electrons, with its polarisability, in the gas", "formula": "C3H7Cl3MoO", "ligands": {"OiPr": "isopropoxo"}, "about": "Each species is calculated as one molecule in vacuum, in its lowest form found. Molecules are chosen to fill series, and some have never been made.", "series": ["The ions of MCl3(OiPr), in the gas", "The ions of MoCl3X, in the gas"], "method": {"structure": "The lowest form found of the neutral, a triplet, from starts that the learned potential OrbMol-v2 proposed. It was relaxed in ωB97X-D3(BJ), in PySCF.", "cross_section": "The binary-encounter-Bethe (BEB) model of Kim and Rudd (Phys. Rev. A 50, 3954), a formula with no fitted constant, on the binding and kinetic energies of Hartree–Fock orbitals from PySCF 2.15.1. Those are in def2-TZVP. The level with the largest share (86%) of the orbital that ωB97X-D3(BJ)'s ion lacks is moved to ωB97M-V's vertical ionisation energy, as is any that lies above that, and the others keep Hartree–Fock's energies, which are often too deep. The rates depend strongly on those levels, so they're rougher than the peak. It's the total over all the ions that a collision gives, but leaves out excitation followed by autoionisation. Orbitals of like energies are listed together. Atoms beyond Ne have that basis uncontracted, and SBKJC core potentials, after Huo and Kim (Chem. Phys. Lett. 319, 576). Ionisation from those cores is left out.", "on_G₀W₀'s_levels": "The same sum, on ωB97X-D3(BJ)'s orbitals in that basis, with their binding energies from PySCF's G₀W₀ (density-fitted, by analytic continuation), and with no level moved. Each estimates a band of the photoelectron spectrum, without spin–orbit coupling, though beyond about 20 eV a real band often breaks up into satellites. Levels that DFT puts deeper than 40 eV only keep DFT's energies, and are marked so. A level's make-up is Löwdin's, in the free atoms' orbitals. Each spin has levels of its own, which only roughly stand for the ion's multiplets.", "dipole_and_polarisability": "ωB97M-V without its VV10 term, in PySCF, with all electrons in x2c-TZVPPall and diffuse functions. The polarisability is the electronic part alone, from the dipole in small static fields."}, "checks_against_measurements": ["On 1 measured peak cross section of a transition metal's compound, BEB on Hartree–Fock's levels is off by 0.30 Å² (2.0%), but that is too few to judge. BEB on G₀W₀'s levels is off by 9.7%.", "The rates, and the cross sections away from the peak, aren't checked.", "On 23 measured first photoelectron bands of transition metals' compounds (mostly closed shells), G₀W₀ is off by a mean of 0.25 eV (2.6%) and at most 0.7 eV, which passes the limit of 5% that was set beforehand. Their deeper levels aren't checked.", "On 16 measured polarisabilities (of hydrides, halides, three metallocenes and OsO4), ωB97M-V is off by a mean of 0.31 Å³ (3.6%), which passes the limit of 6% that was set beforehand, as do its trends. It had no case like this one, so this counts as unchecked."], "vertical_ionisation_energy_eV": {"ωB97M-V": 8.39, "PBE0-D3(BJ)": 8.19, "r²SCAN-D4": 7.89, "B2GP-PLYP-D3(BJ)": 7.91}, "Hartree–Fock_orbitals_[binding_eV,kinetic_eV,electrons]": [[10.9, 47.7, 1, "moved to the ionisation energy"], [11.1, 46.0, 1], [12.1, 24.4, 1], [12.5, 29.1, 3], [12.7, 29.9, 2], [13.2, 30.8, 3], [13.4, 22.8, 1], [13.5, 32.4, 2], [13.7, 28.5, 2], [14.4, 28.3, 5], [14.4, 32.5, 1], [15.0, 33.2, 4], [15.6, 28.4, 2], [15.9, 37.9, 3], [16.3, 40.9, 1], [17.4, 37.5, 1], [17.9, 40.5, 3], [18.9, 35.2, 2], [22.6, 41.0, 2], [26.3, 35.2, 2], [29.1, 41.2, 2], [29.4, 15.9, 6], [37.0, 71.0, 2], [52.1, 50.3, 3], [56.0, 50.1, 3], [84.0, 33.2, 1], [87.0, 32.9, 1], [306.7, 435.9, 6], [560.6, 794.4, 2]], "BEB_cross_section_Å²": {"10 eV": 0.126, "12 eV": 0.318, "15 eV": 1.79, "20 eV": 6.58, "30 eV": 13.6, "50 eV": 19.8, "70 eV": 21.3, "100 eV": 21.0, "200 eV": 16.9, "500 eV": 10.0, "1000 eV": 6.08}, "its_peak": {"eV": 78, "Å²": 21.4}, "BEB_rate_coefficient_for_Maxwellian_electrons_m³_per_s": {"kT = 2 eV": {"value": 3.2e-16, "with_the_methods'_highest_and_lowest_ionisation_energies": [3.2e-16, 3.8e-16]}, "kT = 3 eV": {"value": 3e-15, "with_the_methods'_highest_and_lowest_ionisation_energies": [3e-15, 3.2e-15]}, "kT = 5 eV": {"value": 2.3e-14, "with_the_methods'_highest_and_lowest_ionisation_energies": [2.3e-14, 2.3e-14]}, "kT = 10 eV": {"value": 1.3e-13, "with_the_methods'_highest_and_lowest_ionisation_energies": [1.3e-13, 1.3e-13]}}, "on_G₀W₀'s_levels": {"G₀W₀_levels_[binding_eV,kinetic_eV,electrons,make-up]": [[8.5, 53.1, 2, "50% Mo 4d, 40% Cl 3p"], [11.2, 25.4, 1, "96% Cl 3p"], [11.4, 33.7, 3, "69% Cl 3p"], [11.6, 26.9, 1, "92% Cl 3p"], [11.6, 33.7, 1, "71% Cl 3p"], [12.0, 32.6, 3, "66% Cl 3p"], [12.2, 30.5, 1, "69% Cl 3p"], [12.5, 25.9, 2, "75% Cl 3p"], [12.6, 29.3, 2, "51% Cl 3p, 24% C 2p"], [13.2, 30.6, 3, "52% Cl 3p"], [13.3, 28.5, 3, "68% Cl 3p"], [13.4, 31.4, 1, "39% C 2p, 28% Cl 3p"], [13.6, 34.1, 1, "31% Mo 4d, 30% Cl 3p"], [13.7, 32.4, 2, "40% Cl 3p, 22% Mo 4d"], [14.0, 34.9, 2, "31% C 2p, 22% H 1s"], [14.5, 39.4, 2, "36% C 2p, 26% O 2p"], [14.7, 28.9, 2, "54% C 2p, 32% H 1s"], [15.8, 37.6, 2, "48% C 2p, 28% O 2p"], [16.5, 38.1, 2, "52% C 2p"], [17.2, 35.5, 2, "46% C 2p, 26% O 2p"], [20.2, 42.6, 2, "26% C 2s, 25% H 1s"], [23.3, 36.1, 2, "48% C 2s, 32% H 1s"], [24.5, 16.0, 6, "90% Cl 3s"], [25.3, 43.2, 2, "52% C 2s, 21% H 1s"], [31.1, 70.9, 2, "63% O 2s"], [46.9, 50.1, 3, "97% Mo 4p", "DFT's"], [48.5, 50.0, 3, "97% Mo 4p", "DFT's"], [74.8, 33.2, 2, "98% Mo 4s", "DFT's"], [280.7, 435.5, 6, "99% C 1s", "DFT's"], [524.4, 793.8, 2, "100% O 1s", "DFT's"]], "BEB_cross_section_Å²": {"10 eV": 0.2, "12 eV": 0.65, "15 eV": 3.45, "20 eV": 9.33, "30 eV": 17.4, "50 eV": 23.9, "70 eV": 25.3, "100 eV": 24.6, "200 eV": 19.4, "500 eV": 11.4, "1000 eV": 6.88}, "its_peak": {"eV": 73, "Å²": 25.3}, "BEB_rate_coefficient_for_Maxwellian_electrons_m³_per_s": {"kT = 2 eV": 5.6e-16, "kT = 3 eV": 4.8e-15, "kT = 5 eV": 3.3e-14, "kT = 10 eV": 1.7e-13}, "agreement": "Its first level, at 8.49 eV, is 1% above ωB97M-V's vertical ionisation energy without its spin–orbit shift. Its peak is 18% above that on Hartree–Fock's levels, and its rate at kT = 3 eV is 60% above theirs."}, "in_ωB97M-V": {"dipole_moment_D": 4.37, "mean_polarisability_Å³": 19.1}, "atoms_in_ωB97X-D3(BJ)_Å": "Mo 0.000 0.000 0.000; Cl -1.832 -0.266 1.265; Cl 1.601 0.823 1.356; Cl 0.555 -2.103 -0.592; C -0.178 0.319 -3.695; C 0.294 1.292 -2.627; C 1.787 1.196 -2.337; O -0.466 1.052 -1.418; H -1.265 0.406 -3.843; H 0.056 -0.717 -3.402; H 0.324 0.533 -4.651; H 0.039 2.325 -2.915; H 2.063 0.171 -2.030; H 2.367 1.431 -3.242; H 2.085 1.899 -1.544", "run_times": ["ωB97X-D3(BJ) relaxations of a neutral species, with its vibrations, and its single points in four functionals and with spin–orbit coupling, and its ions at that structure, its Hartree–Fock orbitals and its dipole in small fields, in PySCF (15 atoms): 2,373 s on 8 vCPUs (Intel Xeon).", "ωB97X-D3(BJ) single points of a neutral and its cation, with the neutral's Hartree–Fock orbitals and G0W0 levels, in PySCF (15 atoms): 463 s on 8 vCPUs (AMD EPYC)."]}